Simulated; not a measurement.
{"formula": "BiSbO3", "space_group": "Pnnm", "property": "Seebeck coefficient against doping and temperature", "of": {"carriers": "electrons"}, "method": {"name": "Boltzmann equation at a constant relaxation time, on HSE06's bands with spin–orbit coupling, as our own script fitted them to its levels and r²SCAN's", "program": "The DFT code and BoltzTraP2 26.3.1", "known_error": "In our only tests with gaps over 1 eV in r²SCAN, on three oxides and TiCoSb, whose gaps reach 2.2 eV, it fell short of all 14 measured coefficients, typically by a third. Our checks add no k-points between the lines that a note describes, so a value can occasionally be off by several times what they show, above all where many bands cross near an edge, as in a supercell."}, "notes": ["Each mass is that of one parabolic band with as many electrons and the same conductivity or Seebeck coefficient.", "The values without an axis are for grains of all orientations side by side.", "While one sign of carrier conducts, the coefficient depends on how the relaxation time changes with energy, and not on its length. The second set of values has scattering in proportion to the density of states, which in doped crystals missed measurements by more, nearly always falling short, and sometimes had the wrong sign.", "The highest power factor is sought among the dopings of 10¹⁷ to 10²¹ per cm³ that give the coefficient the carriers' own sign, and leave the Fermi level within 0.5 eV of the gap.", "Doping only moves the Fermi level in the static crystal's bands, which is crude at 10²¹ per cm³. Phonon drag and polarons are left out, and whether the crystal can be so doped or so heated isn't calculated.", "The remaining notes are on the crystal's structure and ground state.", "Without spin–orbit coupling, a wide gap in r²SCAN+rVV10 of an oxide of Bi is typically within about 10% of the measured edge of absorption.", "With spin–orbit coupling a gap in r²SCAN+rVV10 is usually too narrow, so it needn't be nearer the real one than the gap without."], "caution": "The crystal's structure or ground state is in some doubt; see the notes after the results.", "structure": {"cell": {"a": 5.78, "b": 14.2, "c": 4.263}, "sites": [["Bi", "4g", 0.237, 0.0923, 0], ["Sb", "4g", 0.1883, 0.3554, 0], ["O", "4g", 0.0896, 0.2257, 0], ["O", "4g", 0.1383, 0.5984, 0], ["O", "4g", 0.4032, 0.8751, 0]], "relaxed_in": "r²SCAN+rVV10", "starting_structure": "a guess, made by putting other elements into another crystal's structure, and relaxing or resizing it with learned potentials"}, "values": {"net_doping_per_cm3": [1e+18, 1e+19, 1e+20, 1e+21], "seebeck_coefficient_microvolt_per_K": {"300 K": [-534, -337, -154, -38], "600 K": [-620, -422, -229, -73], "900 K": [-669, -471, -275, -100]}, "seebeck_coefficient_with_scattering_by_density_of_states_microvolt_per_K": {"300 K": [-486, -290, -110, -16], "600 K": [-568, -370, -179, -44], "900 K": [-619, -421, -227, -67]}, "seebeck_coefficient_by_axis_microvolt_per_K": {"a": {"300 K": [-561, -364, -180, -62], "600 K": [-662, -464, -270, -100], "900 K": [-710, -512, -315, -126]}, "b": {"300 K": [-520, -323, -134, 12], "600 K": [-581, -383, -186, 3], "900 K": [-616, -417, -219, -27]}, "c": {"300 K": [-532, -335, -153, -32], "600 K": [-618, -420, -226, -69], "900 K": [-665, -467, -271, -95]}}, "conductivity_over_relaxation_time_1e18_per_ohm_m_s": {"300 K": [0.039, 0.38, 3.7, 23], "600 K": [0.033, 0.33, 3.1, 22], "900 K": [0.028, 0.28, 2.7, 21]}, "conductivity_over_relaxation_time_by_axis_1e18_per_ohm_m_s": {"a": {"300 K": [0.018, 0.18, 1.9, 22], "600 K": [0.02, 0.2, 2.0, 22], "900 K": [0.021, 0.21, 2.1, 21]}, "b": {"300 K": [0.025, 0.25, 2.3, 6.3], "600 K": [0.018, 0.17, 1.6, 5.5], "900 K": [0.012, 0.12, 1.1, 4.7]}, "c": {"300 K": [0.073, 0.72, 6.9, 42], "600 K": [0.061, 0.61, 5.8, 40], "900 K": [0.051, 0.51, 4.9, 37]}}, "fermi_level_above_the_conduction_band_bottom_eV": {"300 K": [-0.1, -0.04, 0.04, 0.21], "600 K": [-0.25, -0.13, 0.0, 0.21], "900 K": [-0.43, -0.25, -0.06, 0.19]}, "conductivity_mass_in_electron_masses": {"300 K": [0.73, 0.73, 0.77, 1.2], "600 K": [0.86, 0.86, 0.9, 1.3], "900 K": [1.0, 1.0, 1.0, 1.4]}, "seebeck_mass_in_electron_masses": {"300 K": [1.4, 1.4, 1.4, 1.3], "600 K": [1.3, 1.3, 1.3, 1.3], "900 K": [1.3, 1.3, 1.3, 1.2]}, "highest_power_factor_over_relaxation_time_1e10_W_per_m_K2_s": {"300 K": 8.7, "600 K": 18, "900 K": 27}, "doping_at_that_power_factor_per_cm3": {"300 K": 1e+20, "600 K": 2e+20, "900 K": 4e+20}, "seebeck_coefficient_at_that_power_factor_microvolt_per_K": {"300 K": -148, "600 K": -164, "900 K": -171}, "gap_of_these_bands_eV": 3.48}, "ground_state": {"method": "r²SCAN+rVV10", "program": "dft", "energy_above_hull_meV_per_atom": 89, "magnetic_order": "none"}, "notes_on_the_results": {"notes": ["The bands are r²SCAN's, corrected by a fit to HSE06's own levels at 37 k-points. Near the edges the fit misses a point that is left out of it by about 4 meV, on average.", "The bands have a gap of 3.48 eV, against a gap of 2.90 eV in r²SCAN with spin–orbit coupling.", "The sums count the calculated bands' states within 1.2 eV of the band edges, with BoltzTraP2's limit on the Fermi function's argument (fd._FD_XMAX) set to 60. For the second set, our script finds the mean squared velocity at each energy in bins of 0.005 meV, on up to eight randomly shifted k-meshes.", "BoltzTraP2 interpolated the bands from 1,602 k-points that symmetry leaves distinct, and misses further points near the edges by about 1 meV. The crystal's lattice planes lie up to 14.2 Å apart, so each k-point near a band edge was put on a line of 16 across the zone, at right angles to those planes. As a check, the sums were repeated with lines of half as many, and with a Fourier series that is smoother from one line to the next, each time with other random shifts. That changes the given tables of Seebeck coefficients and conductivities by 2% or less, with a coefficient's size taken as at least 86 μV/K and at most 500.", "The remaining notes are on the crystal's structure and ground state.", "The crystal's relaxation began in space group P2_1/c with 20 atoms in the primitive cell, and ended within 0.03 Å of the higher symmetry of space group Pnnm.", "Learned potentials relaxed some other structures of this formula and put them higher, and DFT didn't calculate them, so one may still be lower."]}, "run_times": {"this_property": ["r²SCAN single point (20 atoms, 24 k-points): 15 s on 4 vCPUs (AMD EPYC).", "r²SCAN single point (20 atoms, 112 k-points): 13 s on 16 vCPUs (AMD EPYC).", "r²SCAN single point with band energies, 3 runs (20 atoms, 24 k-points): from 12 s (bands at 35 k-points) to 15 s (bands at 80 k-points) on 16 vCPUs (AMD EPYC), summing to 39 s.", "r²SCAN+SOC single point with band energies, 11 runs (20 atoms, 24 k-points): from 24 s (bands at 7 k-points) to 2.0 min (bands at 65 k-points) on 16 vCPUs (Intel Xeon), summing to 14 min.", "Gaussian-process model of a hybrid's correction to the bands, 3 runs: 4 to 6 s each on 4 vCPUs (AMD EPYC), summing to 15 s.", "HSE06+SOC single point with band energies, 3 runs (20 atoms, 12 k-points, light settings): from 2.6 min to 3.1 min (both of those: bands at 9 k-points) on 32 vCPUs (Intel Xeon), summing to 8.8 min.", "r²SCAN+SOC single point with band energies, 15 runs (20 atoms, 24 k-points): from 60 s to 4.5 min (both of those: bands at 74 k-points) on 16 vCPUs (Intel Xeon), summing to 34 min.", "BoltzTraP2, band interpolation and Boltzmann transport, 3 runs (20 atoms, 14 bands): from 16 s (849 irreducible k-points) to 51 s (1,602 irreducible k-points) on 4 vCPUs (Intel Xeon), summing to 1.9 min.", "Together these used 18 vCPU-hours."]}}